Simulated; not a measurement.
{"formula": "Y2Rh3PtGe4", "space_group": "P-4m2", "property": "Bader charges", "method": {"name": "r²SCAN, with Bader's analysis of the density", "program": "our DFT code", "known_error": "In our tests on over 100 crystals, our DFT code's and VASP's mean charges of an element differed by 0.01 e in the median, and by about 0.3 e at most, in perchlorates, where our DFT code's match a calculation with all the electrons."}, "notes": ["Sites are numbered by element in the order of the structure's list, and are given only where an element's atoms differ by 0.05 e or more.", "A Bader charge is not an oxidation state: in a salt it's usually smaller, and in an alloy it also counts how the atoms share the space.", "Our own script averages the atoms' charges, and gives any maximum of the density on a bond between two like atoms of a non-metal or metalloid to those atoms.", "Electrons between the atoms, as in an electride, count as an atom's unless the density has a maximum there.", "The values leave out spin–orbit coupling."], "structure": {"cell": {"a": 4.159, "c": 10.208}, "sites": [["Y", "2g", 0, 0.5, 0.2582], ["Rh", "1a", 0, 0, 0], ["Rh", "2g", 0, 0.5, 0.6281], ["Pt", "1b", 0.5, 0.5, 0], ["Ge", "1c", 0.5, 0.5, 0.5], ["Ge", "1d", 0, 0, 0.5], ["Ge", "2g", 0, 0.5, 0.8618]], "relaxed_in": "r²SCAN", "starting_structure": "a calculated one from the Alexandria database"}, "values": {"mean_charges_e": {"Y": 1.79, "Rh": -0.96, "Pt": -1.0, "Ge": 0.07}, "charges_of_unlike_sites_e": {"Rh1": -0.55, "Rh2": -1.16}, "mean_basin_volumes_Å3": {"Y": 15.4, "Rh": 20.1, "Pt": 22.0, "Ge": 15.9}}, "ground_state": {"method": "r²SCAN", "program": "our DFT code", "energy_above_hull_meV_per_atom": 51, "magnetic_order": "none"}, "run_times": {"this_property": ["Our DFT code, r²SCAN single point with Bader charges (10 atoms, 486 k-points): 33 s on 4 vCPUs (AMD EPYC)."]}}